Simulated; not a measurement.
{"material": "TaNi₃ on ZnO(10-10)", "family": "contacts to zinc oxide and gallium oxide", "design": {"semiconductor": "ZnO", "face": "(10-10)", "contact": "TaNi3"}, "name": "TaNi₃ on ZnO(10-10)", "semiconductor": "ZnO", "semiconductor_face": "(10-10)", "contact": "TaNi3", "contact_structure": "relaxed from COD 1522612", "contact_space_group": "I4/mmm", "spin": "none, so any magnetic order is left out", "terminating_element": null, "segregated_element": null, "method": "Periodic cells of alternating semiconductor and contact, each with two interfaces and its own orientation of the contact, which takes the strain. The learned potential PET-MAD chose each cell's endings and arrangement. Our DFT code then relaxed all but the semiconductor's middle in r²SCAN (PAW, 480 eV). A barrier joins r²SCAN's Fermi level to the bulk's HSE06 band edges through the electrostatic potential in that middle, with spin–orbit coupling in the valence edge. It and the interface energy are means of the cell's two interfaces. The interface energy is against the bulk semiconductor and the strained contact, whose strain energy is the learned potential's, at the chemical potentials given, which are in the middle of any range that is left free, and against the pure element for any added atoms. That with no reservoir has each cell at the potentials that favour it least, of those that the two crystals allow. A relaxation has settled once its forces are under 0.12 eV/Å and the next step promises under 0.03 eV, or once they are under 0.35 eV/Å and two steps have gained under 0.03 eV.", "check_against_measurements": {"summary": "This method failed its comparison with measurements on such contacts. Against published electron barriers of 28 contacts on ZnO and β-Ga₂O₃, it was 0.57 eV off (root mean square), and 0.28 eV too low on average. The difference between two contacts was 0.75 eV off, which is worse than the 0.25 eV of predicting none, as it makes barriers vary with the metal far more than measured ones do. Compounds and interface energies are unchecked. That comparison came before the search was made to favour stoichiometric faces, and a rerun of most of its cases was still worse than predicting none. The calculated gaps of ZnO and β-Ga₂O₃ are only 2.50 and 4.19 eV, against a measured 3.35 (as quoted in Allen's thesis, University of Canterbury, 2008) and 4.88 (as quoted by Mock et al., Physical Review B 96, 245205, 2017), so hole barriers are probably too low. So these values are this method's, and aren't known to be a real contact's.", "properties": {}}, "notes": ["every interface is clean and at 0 K; the search lets the outer 3 to 4 Å of each crystal mix, which for a reactive metal can take up most or all of the contact, as that may be only 11 Å thick", "the search is short and can miss the lowest arrangement, and the barriers have no image lowering or band bending", "the k-mesh is shifted to leave out the zone's centre, so states at a band's very edge aren't sampled; a negative barrier means that the Fermi level lies in the band, and its size is rough", "VASP supplied the band edges' small steps from the k-mesh to the true extrema, and the spin–orbit shift", "in choosing the cells, any more or less O than a stoichiometric face has was priced at whichever end of the semiconductor's range of chemical potentials favours it least"], "caution": "Some of these results are doubtful; see the notes after them.", "electron_barrier_eV": -0.13, "hole_barrier_eV": 2.63, "hse06_band_gap_eV": 2.5, "interface_energy_J_per_m2": 1.27, "interface_energy_with_no_reservoir_J_per_m2": 1.38, "values_are": "means over the cells", "cells_without_a_result": 0, "barrier_standard_error_eV": 0.19, "barrier_standard_error_is": "from the 0.27 eV by which such a contact's cells usually scatter", "chemical_potentials_against_the_elements_eV": {"Zn": -1.64, "O": -1.64, "Ta": -0.68, "Ni": -0.23}, "cells": [{"contact_face": "(112)", "contact_strains_percent": [2.7, -4.0], "area_angstrom2": 67.7, "formula": "Ni63O72Ta21Zn72", "electron_barrier_eV": -0.08, "hole_barrier_eV": 2.58, "interface_energy_J_per_m2": 1.07, "k_mesh": [6, 2, 1], "largest_force_eV_per_angstrom": 0.075, "relaxation_settled": true, "thickest_mixed_layer_angstrom": 0.0, "contact_atoms": 84, "contact_atoms_over_3.6_angstrom_from_the_semiconductors": 60, "structure_from_the_learned_potential": {"lattice_angstrom": [[0.0, 5.226, 0.0], [-12.955, 0.0, 0.0], [-0.022, 2.434, 40.711]], "species": ["Ta", "Ta", "Ta", "Ni", "Ni", "Ni", "Ni", "Ni", "Ni", "Ni", "Ni", "Ni", "Ni", "Ni", "Ni", "Ni", "Ni", "Ni", "Ni", "Ni", "Ni", "Ta", "Ta", "Ta", "O", "Zn", "Zn", "O", "Zn", "Zn", "O", "O", "O", "O", "Zn", "Zn", "O", "O", "Zn", "Zn", "O", "Zn", "Zn", "O", "O", "Zn", "O", "Zn", "O", "O", "Zn", "O", "Zn", "Zn", "O", "Zn", "O", "O", "O", "O", "Zn", "Zn", "Zn", "Zn", "Zn", "O", "Zn", "O", "Zn", "O", "Zn", "O", "Zn", "O", "Zn", "O", "Zn", "O", "Zn", "O", "Zn", "O", "Zn", "O", "Zn", "O", "Zn", "O", "Zn", "O", "Zn", "O", "Zn", "O", "Zn", "O", "Zn", "O", "Zn", "O", "Zn", "O", "Zn", "O", "Zn", "O", "Zn", "O", "Zn", "O", "Zn", "O", "Zn", "O", "Zn", "O", "Zn", "O", "Zn", "O", "Zn", "O", "Zn", "O", "Zn", "O", "Zn", "O", "Zn", "Zn", "Zn", "Zn", "O", "O", "O", "O", "Zn", "O", "Zn", "Zn", "O", "O", "O", "Zn", "Zn", "Zn", "O", "O", "O", "Zn", "Zn", "O", "Zn", "Zn", "O", "O", "Zn", "O", "O", "Zn", "O", "O", "Zn", "Zn", "Zn", "Zn", "O", "O", "Ta", "Ta", "Ta", "Ni", "Ni", "Ni", "Ni", "Ni", "Ni", "Ni", "Ni", "Ni", "Ni", "Ni", "Ni", "Ni", "Ni", "Ni", "Ni", "Ni", "Ni", "Ta", "Ta", "Ta", "Ni", "Ni", "Ni", "Ta", "Ta", "Ta", "Ni", "Ni", "Ni", "Ni", "Ni", "Ni", "Ni", "Ni", "Ni", "Ta", "Ta", "Ta", "Ni", "Ni", "Ni", "Ni", "Ni", "Ni", "Ni", "Ni", "Ni", "Ta", "Ta", "Ta", "Ni", "Ni", "Ni", "Ni", "Ni", "Ni"], "cartesian_positions_angstrom": [[-10.089, 3.069, -16.199], [-1.436, 3.095, -16.187], [-5.744, 3.069, -16.173], [-10.052, 0.439, -16.128], [-1.409, 0.466, -16.13], [-3.597, 1.719, -16.188], [-7.901, 4.399, -16.169], [-3.58, 4.424, -16.164], [-7.912, 1.725, -16.157], [-12.253, 1.712, -16.122], [-5.754, 0.452, -16.058], [-12.252, 4.434, -16.088], [-4.196, 3.084, -14.217], [-2.109, 1.794, -14.22], [-8.594, 3.095, -14.213], [-10.695, 1.756, -14.205], [-10.749, 4.323, -14.146], [-12.889, 3.042, -14.117], [-2.163, 4.456, -14.104], [-6.452, 1.819, -14.089], [-6.427, 4.28, -14.055], [-8.575, 0.411, -13.794], [-4.326, 0.464, -13.779], [-12.899, 0.462, -13.542], [-1.363, 5.166, -12.305], [-1.529, 2.953, -12.217], [-11.28, 2.881, -12.178], [-11.674, 0.793, -12.093], [-5.104, 2.717, -12.102], [-7.838, 2.678, -12.062], [-8.418, 0.639, -11.94], [-4.447, 0.68, -11.925], [-1.634, 3.162, -10.322], [-11.322, 3.275, -10.306], [-1.622, 5.183, -10.292], [-11.347, 0.037, -10.281], [-4.89, 3.198, -10.262], [-8.071, 3.206, -10.236], [-4.835, 5.168, -10.163], [-8.129, 5.176, -10.141], [-0.029, 0.612, -9.363], [-12.95, 2.588, -9.366], [-3.238, 2.543, -9.354], [-6.473, 0.581, -9.318], [-3.186, 0.571, -9.315], [-9.732, 2.591, -9.33], [-9.765, 0.619, -9.303], [-6.474, 2.554, -9.258], [-0.001, 3.229, -7.518], [-3.236, 3.206, -7.508], [-0.007, 5.213, -7.472], [-9.722, 3.23, -7.484], [-3.218, 5.186, -7.428], [-9.741, 5.209, -7.421], [-6.475, 3.22, -7.44], [-6.477, 5.197, -7.408], [-4.844, 0.611, -6.54], [-8.106, 0.619, -6.538], [-11.36, 0.628, -6.536], [-1.609, 0.619, -6.533], [-1.61, 2.599, -6.544], [-11.351, 2.608, -6.537], [-8.115, 2.599, -6.518], [-4.836, 2.591, -6.52], [-4.857, 0.001, -4.648], [-4.856, 3.247, -4.679], [-1.617, 0.0, -4.651], [-1.619, 3.244, -4.692], [-11.339, 0.004, -4.653], [-11.336, 3.249, -4.686], [-8.098, 0.003, -4.648], [-8.098, 3.25, -4.675], [-6.478, 2.62, -3.74], [-6.478, 0.64, -3.74], [-3.239, 2.62, -3.74], [-3.239, 0.64, -3.74], [0.0, 2.62, -3.74], [0.0, 0.64, -3.74], [-9.716, 2.62, -3.74], [-9.716, 0.64, -3.74], [-3.239, 0.008, -1.87], [-3.239, 3.253, -1.87], [0.0, 0.008, -1.87], [0.0, 3.253, -1.87], [-9.716, 0.008, -1.87], [-9.716, 3.253, -1.87], [-6.478, 0.008, -1.87], [-6.478, 3.253, -1.87], [-4.858, 2.62, -0.935], [-4.858, 0.64, -0.935], [-1.619, 2.62, -0.935], [-1.619, 0.64, -0.935], [-11.336, 2.62, -0.935], [-11.336, 0.64, -0.935], [-8.097, 2.62, -0.935], [-8.097, 0.64, -0.935], [-1.619, 0.008, 0.935], [-1.619, 3.253, 0.935], [-11.336, 0.008, 0.935], [-11.336, 3.253, 0.935], [-8.097, 0.008, 0.935], [-8.097, 3.253, 0.935], [-4.858, 0.008, 0.935], [-4.858, 3.253, 0.935], [-3.239, 2.62, 1.87], [-3.239, 0.64, 1.87], [0.0, 2.62, 1.87], [0.0, 0.64, 1.87], [-9.716, 2.62, 1.87], [-9.716, 0.64, 1.87], [-6.478, 2.62, 1.87], [-6.478, 0.64, 1.87], [0.0, 0.008, 3.74], [0.0, 3.253, 3.74], [-9.716, 0.008, 3.74], [-9.716, 3.253, 3.74], [-6.478, 0.008, 3.74], [-6.478, 3.253, 3.74], [-3.239, 0.008, 3.74], [-3.239, 3.253, 3.74], [-1.616, 2.619, 4.656], [-1.619, 0.637, 4.686], [-11.338, 2.62, 4.656], [-11.336, 0.638, 4.688], [-8.099, 2.615, 4.649], [-8.099, 0.636, 4.678], [-4.857, 2.614, 4.646], [-4.857, 0.636, 4.675], [-4.839, 5.207, 6.517], [-8.125, 5.21, 6.522], [-1.599, 5.224, 6.539], [-11.346, 5.229, 6.543], [-11.35, 3.25, 6.536], [-1.594, 3.245, 6.537], [-8.111, 3.23, 6.537], [-4.844, 3.227, 6.534], [-6.477, 2.579, 7.397], [-6.48, 0.602, 7.436], [-3.211, 2.59, 7.419], [-9.741, 2.599, 7.435], [-3.232, 0.61, 7.485], [-9.722, 0.617, 7.506], [-12.952, 0.637, 7.518], [-12.947, 2.623, 7.489], [-6.483, 5.146, 9.249], [-3.222, 5.18, 9.326], [-3.192, 3.209, 9.305], [-6.475, 3.173, 9.307], [-9.759, 3.23, 9.314], [-9.732, 5.202, 9.358], [-12.945, 5.237, 9.367], [-12.942, 3.259, 9.377], [-4.828, 2.524, 10.131], [-8.122, 2.536, 10.134], [-4.884, 0.554, 10.234], [-8.06, 0.565, 10.262], [-1.611, 2.633, 10.288], [-1.635, 0.638, 10.308], [-11.322, 0.674, 10.33], [-11.326, 2.672, 10.335], [-8.444, 3.206, 11.932], [-4.545, 3.182, 11.941], [-5.117, 5.226, 12.054], [-7.838, 5.254, 12.09], [-1.622, 0.215, 12.169], [-11.441, 0.279, 12.196], [-1.367, 3.245, 12.173], [-11.544, 3.354, 12.226], [-12.967, 2.957, 13.531], [-8.597, 2.881, 13.767], [-4.361, 2.888, 13.784], [-6.489, 1.497, 14.029], [-6.484, 4.272, 14.081], [-0.034, 0.388, 14.09], [-10.775, 4.157, 14.119], [-2.201, 4.202, 14.144], [-2.204, 1.572, 14.144], [-10.8, 1.568, 14.178], [-4.326, 0.317, 14.202], [-8.727, 0.323, 14.209], [-0.658, 4.15, 16.05], [-7.164, 2.89, 16.036], [-0.674, 1.645, 16.105], [-9.326, 4.15, 16.135], [-5.008, 4.168, 16.138], [-5.014, 1.618, 16.155], [-11.507, 2.884, 16.105], [-2.867, 2.891, 16.108], [-9.328, 1.631, 16.186], [-7.173, 0.285, 16.16], [-11.482, 0.264, 16.165], [-2.825, 0.274, 16.168], [-3.587, 1.59, 18.254], [-7.903, 1.591, 18.248], [-12.224, 1.586, 18.249], [-1.43, 2.898, 18.198], [-5.756, 2.893, 18.224], [-10.084, 2.896, 18.238], [-5.737, 0.279, 18.248], [-10.054, 0.278, 18.257], [-1.399, 0.281, 18.224], [-3.588, 4.198, 18.253], [-7.908, 4.192, 18.238], [-12.229, 4.197, 18.246], [-2.149, 4.191, 20.331], [-6.47, 4.189, 20.345], [-10.792, 4.19, 20.357], [-12.949, 0.281, 20.344], [-4.313, 0.282, 20.349], [-8.628, 0.279, 20.344], [-4.311, 2.894, 20.345], [-8.627, 2.893, 20.348], [-12.947, 2.894, 20.344], [-2.147, 1.597, 20.332], [-6.469, 1.596, 20.35], [-10.791, 1.594, 20.359], [-0.712, 1.59, 22.439], [-5.032, 1.592, 22.456], [-9.35, 1.588, 22.434], [-11.512, 2.893, 22.491], [-2.858, 2.893, 22.456], [-7.184, 2.893, 22.472], [-2.884, 0.282, 22.435], [-7.201, 0.277, 22.447], [-11.541, 0.281, 22.463], [-0.716, 4.202, 22.44], [-5.034, 4.195, 22.445], [-9.352, 4.194, 22.437]]}, "structure_relaxed_in_r2scan": {"lattice_angstrom": [[0.0, 5.226, 0.0], [-12.955, 0.0, 0.0], [-0.039, 2.438, 40.712]], "species": ["Ta", "Ta", "Ta", "Ni", "Ni", "Ni", "Ni", "Ni", "Ni", "Ni", "Ni", "Ni", "Ni", "Ni", "Ni", "Ni", "Ni", "Ni", "Ni", "Ni", "Ni", "Ta", "Ta", "Ta", "O", "Zn", "Zn", "O", "Zn", "Zn", "O", "O", "O", "O", "Zn", "Zn", "O", "O", "Zn", "Zn", "O", "Zn", "Zn", "O", "O", "Zn", "O", "Zn", "O", "O", "Zn", "O", "Zn", "Zn", "O", "Zn", "O", "O", "O", "O", "Zn", "Zn", "Zn", "Zn", "Zn", "O", "Zn", "O", "Zn", "O", "Zn", "O", "Zn", "O", "Zn", "O", "Zn", "O", "Zn", "O", "Zn", "O", "Zn", "O", "Zn", "O", "Zn", "O", "Zn", "O", "Zn", "O", "Zn", "O", "Zn", "O", "Zn", "O", "Zn", "O", "Zn", "O", "Zn", "O", "Zn", "O", "Zn", "O", "Zn", "O", "Zn", "O", "Zn", "O", "Zn", "O", "Zn", "O", "Zn", "O", "Zn", "O", "Zn", "O", "Zn", "O", "Zn", "O", "Zn", "Zn", "Zn", "Zn", "O", "O", "O", "O", "Zn", "O", "Zn", "Zn", "O", "O", "O", "Zn", "Zn", "Zn", "O", "O", "O", "Zn", "Zn", "O", "Zn", "Zn", "O", "O", "Zn", "O", "O", "Zn", "O", "O", "Zn", "Zn", "Zn", "Zn", "O", "O", "Ta", "Ta", "Ta", "Ni", "Ni", "Ni", "Ni", "Ni", "Ni", "Ni", "Ni", "Ni", "Ni", "Ni", "Ni", "Ni", "Ni", "Ni", "Ni", "Ni", "Ni", "Ta", "Ta", "Ta", "Ni", "Ni", "Ni", "Ta", "Ta", "Ta", "Ni", "Ni", "Ni", "Ni", "Ni", "Ni", "Ni", "Ni", "Ni", "Ta", "Ta", "Ta", "Ni", "Ni", "Ni", "Ni", "Ni", "Ni", "Ni", "Ni", "Ni", "Ta", "Ta", "Ta", "Ni", "Ni", "Ni", "Ni", "Ni", "Ni"], "cartesian_positions_angstrom": [[-10.078, 3.072, -16.198], [-1.424, 3.087, -16.179], [-5.73, 3.075, -16.166], [-10.046, 0.438, -16.142], [-1.41, 0.467, -16.129], [-3.595, 1.727, -16.182], [-7.898, 4.401, -16.165], [-3.577, 4.429, -16.168], [-7.912, 1.734, -16.154], [-12.241, 1.707, -16.121], [-5.758, 0.457, -16.052], [-12.243, 4.435, -16.092], [-4.191, 3.099, -14.198], [-2.116, 1.8, -14.201], [-8.621, 3.1, -14.178], [-10.698, 1.754, -14.21], [-10.75, 4.325, -14.142], [-12.883, 3.051, -14.12], [-2.153, 4.444, -14.13], [-6.461, 1.826, -14.078], [-6.433, 4.277, -14.045], [-8.574, 0.417, -13.793], [-4.316, 0.456, -13.782], [-12.909, 0.468, -13.571], [-1.336, 5.19, -12.264], [-1.496, 3.006, -12.24], [-11.278, 2.872, -12.206], [-11.69, 0.815, -12.094], [-5.146, 2.722, -12.121], [-7.831, 2.663, -12.059], [-8.433, 0.628, -11.934], [-4.434, 0.673, -11.929], [-1.632, 3.174, -10.327], [-11.321, 3.285, -10.322], [-1.62, 5.212, -10.308], [-11.355, 0.05, -10.317], [-4.888, 3.2, -10.271], [-8.076, 3.201, -10.229], [-4.831, 5.172, -10.179], [-8.133, 5.172, -10.153], [-0.025, 0.622, -9.349], [-12.948, 2.596, -9.382], [-3.232, 2.55, -9.37], [-6.474, 0.582, -9.321], [-3.188, 0.579, -9.308], [-9.742, 2.591, -9.341], [-9.772, 0.62, -9.304], [-6.47, 2.557, -9.266], [-0.0, 3.232, -7.516], [-3.236, 3.208, -7.506], [-0.006, 5.214, -7.482], [-9.724, 3.23, -7.482], [-3.215, 5.187, -7.438], [-9.745, 5.209, -7.437], [-6.475, 3.22, -7.438], [-6.476, 5.197, -7.423], [-4.846, 0.611, -6.539], [-8.107, 0.619, -6.54], [-11.358, 0.629, -6.531], [-1.609, 0.62, -6.529], [-1.61, 2.598, -6.552], [-11.353, 2.607, -6.542], [-8.116, 2.598, -6.526], [-4.835, 2.591, -6.526], [-4.856, 0.0, -4.656], [-4.856, 3.246, -4.675], [-1.616, -0.001, -4.658], [-1.619, 3.243, -4.688], [-11.339, 0.002, -4.659], [-11.336, 3.248, -4.681], [-8.098, 0.002, -4.658], [-8.098, 3.249, -4.673], [-6.478, 2.62, -3.74], [-6.478, 0.64, -3.74], [-3.239, 2.62, -3.74], [-3.239, 0.64, -3.74], [0.0, 2.62, -3.74], [0.0, 0.64, -3.74], [-9.716, 2.62, -3.74], [-9.716, 0.64, -3.74], [-3.239, 0.008, -1.87], [-3.239, 3.253, -1.87], [0.0, 0.008, -1.87], [0.0, 3.253, -1.87], [-9.716, 0.008, -1.87], [-9.716, 3.253, -1.87], [-6.478, 0.008, -1.87], [-6.478, 3.253, -1.87], [-4.858, 2.62, -0.935], [-4.858, 0.64, -0.935], [-1.619, 2.62, -0.935], [-1.619, 0.64, -0.935], [-11.336, 2.62, -0.935], [-11.336, 0.64, -0.935], [-8.097, 2.62, -0.935], [-8.097, 0.64, -0.935], [-1.619, 0.008, 0.935], [-1.619, 3.253, 0.935], [-11.336, 0.008, 0.935], [-11.336, 3.253, 0.935], [-8.097, 0.008, 0.935], [-8.097, 3.253, 0.935], [-4.858, 0.008, 0.935], [-4.858, 3.253, 0.935], [-3.239, 2.62, 1.87], [-3.239, 0.64, 1.87], [0.0, 2.62, 1.87], [0.0, 0.64, 1.87], [-9.716, 2.62, 1.87], [-9.716, 0.64, 1.87], [-6.478, 2.62, 1.87], [-6.478, 0.64, 1.87], [0.0, 0.008, 3.74], [0.0, 3.253, 3.74], [-9.716, 0.008, 3.74], [-9.716, 3.253, 3.74], [-6.478, 0.008, 3.74], [-6.478, 3.253, 3.74], [-3.239, 0.008, 3.74], [-3.239, 3.253, 3.74], [-1.616, 2.615, 4.66], [-1.618, 0.634, 4.682], [-11.339, 2.615, 4.661], [-11.336, 0.634, 4.686], [-8.099, 2.613, 4.656], [-8.099, 0.634, 4.674], [-4.856, 2.613, 4.656], [-4.857, 0.634, 4.673], [-4.838, 5.202, 6.524], [-8.125, 5.204, 6.527], [-1.599, 5.218, 6.543], [-11.346, 5.221, 6.551], [-11.35, 3.242, 6.53], [-1.6, 3.24, 6.53], [-8.109, 3.225, 6.536], [-4.847, 3.223, 6.539], [-6.48, 2.572, 7.415], [-6.481, 0.595, 7.437], [-3.209, 2.583, 7.434], [-9.743, 2.588, 7.442], [-3.23, 0.604, 7.484], [-9.721, 0.608, 7.504], [-12.953, 0.627, 7.517], [-12.952, 2.611, 7.489], [-6.488, 5.139, 9.258], [-3.212, 5.169, 9.337], [-3.188, 3.199, 9.305], [-6.482, 3.165, 9.314], [-9.758, 3.215, 9.306], [-9.734, 5.184, 9.371], [-12.948, 5.221, 9.384], [-12.954, 3.248, 9.352], [-4.829, 2.512, 10.143], [-8.129, 2.527, 10.167], [-4.88, 0.541, 10.227], [-8.064, 0.554, 10.274], [-1.606, 2.627, 10.32], [-1.636, 0.627, 10.329], [-11.322, 0.648, 10.334], [-11.335, 2.646, 10.328], [-8.482, 3.203, 11.944], [-4.541, 3.167, 11.933], [-5.114, 5.21, 12.056], [-7.799, 5.245, 12.113], [-1.662, 0.186, 12.201], [-11.433, 0.214, 12.212], [-1.359, 3.262, 12.165], [-11.603, 3.335, 12.133], [-12.95, 2.964, 13.533], [-8.612, 2.9, 13.786], [-4.353, 2.895, 13.781], [-6.482, 1.505, 14.023], [-6.47, 4.284, 14.074], [-0.027, 0.396, 14.078], [-10.783, 4.204, 14.185], [-2.195, 4.214, 14.177], [-2.192, 1.585, 14.138], [-10.794, 1.579, 14.156], [-4.297, 0.335, 14.174], [-8.73, 0.332, 14.2], [-0.654, 4.164, 16.059], [-7.152, 2.906, 16.041], [-0.679, 1.668, 16.096], [-9.313, 4.169, 16.16], [-5.0, 4.187, 16.141], [-5.013, 1.629, 16.153], [-11.501, 2.899, 16.114], [-2.868, 2.9, 16.131], [-9.326, 1.649, 16.182], [-7.178, 0.303, 16.156], [-11.487, 0.299, 16.169], [-2.827, 0.297, 16.173], [-3.58, 1.595, 18.262], [-7.892, 1.6, 18.245], [-12.22, 1.598, 18.253], [-1.421, 2.91, 18.205], [-5.743, 2.908, 18.228], [-10.075, 2.906, 18.242], [-5.726, 0.291, 18.243], [-10.044, 0.29, 18.253], [-1.387, 0.293, 18.222], [-3.58, 4.218, 18.258], [-7.894, 4.209, 18.238], [-12.22, 4.212, 18.246], [-2.153, 4.196, 20.337], [-6.474, 4.196, 20.35], [-10.796, 4.197, 20.359], [-12.953, 0.288, 20.347], [-4.316, 0.287, 20.357], [-8.63, 0.286, 20.343], [-4.317, 2.901, 20.349], [-8.63, 2.9, 20.352], [-12.952, 2.902, 20.347], [-2.151, 1.608, 20.337], [-6.472, 1.606, 20.352], [-10.795, 1.606, 20.358], [-0.728, 1.593, 22.448], [-5.052, 1.595, 22.464], [-9.366, 1.588, 22.436], [-11.527, 2.898, 22.486], [-2.872, 2.901, 22.459], [-7.202, 2.901, 22.472], [-2.903, 0.289, 22.449], [-7.221, 0.284, 22.458], [-11.559, 0.287, 22.469], [-0.729, 4.208, 22.445], [-5.054, 4.205, 22.458], [-9.369, 4.208, 22.439]]}}, {"contact_face": "(103)", "contact_strains_percent": [-1.1, -3.2], "area_angstrom2": 67.7, "formula": "Ni55O72Ta21Zn72", "electron_barrier_eV": -0.17, "hole_barrier_eV": 2.67, "interface_energy_J_per_m2": 1.48, "rough_electron_barriers_at_the_semiconductors_upper_and_lower_faces_from_the_field_in_its_middle_eV": [-0.23, -0.12], "k_mesh": [4, 4, 1], "largest_force_eV_per_angstrom": 0.11, "relaxation_settled": true, "thickest_mixed_layer_angstrom": 1.9, "contact_atoms": 76, "contact_atoms_over_3.6_angstrom_from_the_semiconductors": 44, "structure_from_the_learned_potential": {"lattice_angstrom": [[6.478, 5.226, 0.0], [-6.478, 5.226, 0.0], [-3.525, 0.867, 39.142]], "species": ["Ni", "Ni", "Ni", "Ni", "Ni", "Ni", "Ta", "Ta", "Ta", "Ni", "Ni", "Ni", "Ni", "Ni", "Ni", "Ni", "Ni", "Ni", "Ta", "Ta", "Ta", "Zn", "Zn", "Zn", "Zn", "O", "O", "O", "O", "O", "O", "O", "Zn", "O", "Zn", "Zn", "Zn", "Zn", "Zn", "Zn", "O", "Zn", "O", "O", "O", "O", "O", "O", "O", "Zn", "Zn", "Zn", "Zn", "O", "O", "O", "O", "Zn", "Zn", "Zn", "Zn", "Zn", "O", "Zn", "O", "Zn", "O", "Zn", "O", "Zn", "O", "Zn", "O", "Zn", "O", "Zn", "O", "Zn", "O", "Zn", "O", "Zn", "O", "Zn", "O", "Zn", "O", "Zn", "O", "Zn", "O", "Zn", "O", "Zn", "O", "Zn", "O", "Zn", "O", "Zn", "O", "Zn", "O", "Zn", "O", "Zn", "O", "Zn", "O", "Zn", "O", "Zn", "O", "Zn", "O", "Zn", "O", "Zn", "O", "Zn", "O", "Zn", "O", "Zn", "O", "Zn", "Zn", "Zn", "Zn", "O", "O", "O", "O", "O", "Zn", "Zn", "Zn", "Zn", "O", "O", "O", "Zn", "O", "O", "O", "O", "Zn", "Zn", "Zn", "Zn", "Zn", "Zn", "O", "O", "Zn", "O", "O", "Ta", "O", "O", "O", "O", "Zn", "Ni", "Zn", "Zn", "Ta", "Ta", "Zn", "Ni", "Ni", "Ni", "Ni", "Ni", "Ni", "Ni", "Ni", "Ni", "Ta", "Ta", "Ta", "Ni", "Ni", "Ni", "Ni", "Ni", "Ni", "Ni", "Ni", "Ni", "Ta", "Ta", "Ta", "Ni", "Ni", "Ni", "Ni", "Ni", "Ni", "Ni", "Ni", "Ni", "Ta", "Ta", "Ta", "Ni", "Ni", "Ni", "Ni", "Ni", "Ni", "Ni", "Ni", "Ni", "Ta", "Ta", "Ta", "Ni", "Ni", "Ni"], "cartesian_positions_angstrom": [[-2.714, 6.605, -16.381], [-2.839, 3.156, -16.37], [3.753, 4.854, -16.34], [-0.354, 3.136, -15.958], [-0.223, 6.545, -15.812], [-0.278, 10.18, -15.791], [2.287, 3.073, -15.405], [2.209, 6.506, -15.324], [-4.306, 5.03, -15.266], [-1.742, 4.895, -14.856], [4.691, 6.673, -14.797], [-1.567, 8.279, -14.726], [0.748, 8.383, -14.409], [0.663, 4.533, -14.286], [0.535, 1.803, -14.194], [-3.251, 3.22, -13.96], [3.307, 4.628, -13.877], [-3.167, 6.736, -13.807], [6.013, 5.09, -13.18], [-0.23, 6.399, -13.128], [-1.208, 3.404, -12.754], [3.01, 6.578, -12.588], [1.733, 3.02, -12.491], [-2.146, 8.218, -12.161], [1.758, 8.733, -12.136], [4.394, 5.25, -12.014], [-1.406, 5.28, -12.022], [1.139, 6.381, -11.77], [-5.761, 5.214, -11.74], [-1.532, 3.075, -10.712], [1.624, 3.246, -10.458], [-1.634, 8.335, -10.264], [1.548, 5.209, -10.202], [1.698, 8.51, -10.163], [-1.668, 5.144, -10.085], [4.85, 5.089, -10.057], [-4.968, 5.224, -9.929], [0.012, 2.613, -9.46], [-3.157, 2.553, -9.409], [0.044, 7.753, -9.38], [3.192, 5.821, -9.325], [3.172, 2.598, -9.349], [-3.269, 5.837, -9.298], [-0.06, 5.774, -9.243], [-0.127, 0.676, -9.172], [-0.003, 3.213, -7.576], [-3.182, 3.211, -7.552], [0.005, 8.433, -7.51], [3.219, 3.223, -7.506], [3.215, 5.205, -7.417], [-3.238, 5.182, -7.384], [-0.006, 5.185, -7.364], [-0.033, 10.4, -7.328], [-4.86, 5.839, -6.523], [1.614, 5.855, -6.519], [-1.633, 5.846, -6.513], [4.818, 5.84, -6.499], [1.646, 7.834, -6.569], [-1.623, 7.825, -6.55], [1.597, 2.595, -6.551], [-1.592, 2.587, -6.549], [1.621, 5.224, -4.638], [1.616, 3.242, -4.702], [-1.62, 5.22, -4.631], [-1.615, 3.241, -4.702], [4.853, 5.214, -4.623], [-1.619, 8.464, -4.694], [-4.856, 5.218, -4.631], [1.624, 8.466, -4.707], [0.0, 2.62, -3.74], [0.0, 0.64, -3.74], [-3.239, 2.62, -3.74], [3.239, 5.866, -3.74], [3.239, 2.62, -3.74], [-3.239, 5.866, -3.74], [0.0, 7.846, -3.74], [0.0, 5.866, -3.74], [3.239, 5.233, -1.87], [3.239, 3.253, -1.87], [0.0, 5.233, -1.87], [0.0, 3.253, -1.87], [0.0, 0.008, -1.87], [0.0, 8.479, -1.87], [-3.239, 5.233, -1.87], [-3.239, 3.253, -1.87], [1.619, 2.62, -0.935], [-4.858, 5.866, -0.935], [-1.619, 2.62, -0.935], [4.858, 5.866, -0.935], [-1.619, 7.846, -0.935], [-1.619, 5.866, -0.935], [1.619, 7.846, -0.935], [1.619, 5.866, -0.935], [4.858, 5.233, 0.935], [-1.619, 8.479, 0.935], [1.619, 5.233, 0.935], [1.619, 3.253, 0.935], [-4.858, 5.233, 0.935], [1.619, 8.479, 0.935], [-1.619, 5.233, 0.935], [-1.619, 3.253, 0.935], [3.239, 2.62, 1.87], [-3.239, 5.866, 1.87], [0.0, 2.62, 1.87], [0.0, 0.64, 1.87], [0.0, 7.846, 1.87], [0.0, 5.866, 1.87], [-3.239, 2.62, 1.87], [3.239, 5.866, 1.87], [0.0, 0.008, 3.74], [0.0, 8.479, 3.74], [3.239, 5.233, 3.74], [3.239, 3.253, 3.74], [-3.239, 5.233, 3.74], [-3.239, 3.253, 3.74], [0.0, 5.233, 3.74], [0.0, 3.253, 3.74], [-1.622, 7.846, 4.637], [-1.608, 5.867, 4.666], [1.619, 2.628, 4.655], [-4.87, 5.872, 4.667], [1.62, 7.824, 4.629], [1.618, 5.845, 4.728], [-1.616, 2.606, 4.638], [4.859, 5.852, 4.714], [-1.556, 5.205, 6.488], [-4.938, 5.205, 6.489], [4.884, 5.213, 6.568], [1.604, 5.219, 6.593], [-1.602, 8.463, 6.521], [1.599, 3.244, 6.548], [1.636, 8.448, 6.524], [-1.608, 3.227, 6.535], [-3.248, 5.907, 7.271], [3.252, 7.74, 7.374], [0.01, 7.79, 7.39], [3.242, 2.662, 7.414], [-0.002, 2.585, 7.459], [3.257, 5.783, 7.56], [0.008, 0.604, 7.594], [-0.026, 5.806, 7.607], [-3.248, 5.062, 8.922], [0.002, 8.477, 9.234], [-3.207, 3.147, 9.278], [3.278, 3.224, 9.346], [0.016, 3.163, 9.36], [3.304, 5.214, 9.448], [-0.029, 10.424, 9.481], [-0.027, 5.148, 9.499], [-1.576, 7.707, 10.11], [1.574, 7.798, 10.148], [1.669, 2.51, 10.199], [-1.95, 5.743, 10.274], [-4.657, 5.685, 10.283], [-1.607, 2.535, 10.262], [1.641, 5.856, 10.34], [4.888, 5.823, 10.569], [-3.32, 5.052, 11.709], [-0.456, 7.61, 11.749], [-1.726, 3.797, 11.877], [1.153, 3.613, 11.905], [2.023, 8.708, 11.953], [2.034, 5.509, 12.268], [2.07, 2.147, 12.628], [4.678, 5.648, 12.673], [-2.068, 7.56, 12.92], [-0.28, 3.871, 13.173], [0.662, 7.786, 13.277], [-5.806, 5.666, 13.587], [3.13, 7.361, 13.903], [3.052, 4.065, 14.007], [-3.41, 5.762, 14.041], [-0.901, 9.266, 14.488], [-0.926, 5.825, 14.485], [-0.87, 2.079, 14.525], [1.434, 5.757, 14.777], [1.516, 2.294, 15.054], [-4.871, 4.011, 15.074], [-2.396, 3.956, 15.492], [4.008, 5.725, 15.526], [-2.443, 7.542, 15.567], [0.053, 4.011, 15.941], [0.074, 7.516, 15.977], [0.088, 0.485, 16.107], [2.531, 7.461, 16.476], [2.504, 4.034, 16.513], [-3.896, 5.75, 16.565], [-1.422, 9.235, 17.112], [-1.416, 2.241, 17.075], [-1.425, 5.749, 17.059], [1.057, 5.756, 17.531], [1.087, 9.206, 17.612], [1.081, 2.268, 17.579], [3.569, 5.745, 18.102], [-2.887, 3.98, 18.063], [-2.899, 7.503, 18.117], [-0.394, 0.516, 18.634], [-0.394, 4.007, 18.585], [-0.406, 7.482, 18.622], [2.094, 4.018, 19.156], [2.094, 7.468, 19.14], [-4.372, 5.742, 19.138], [-1.874, 5.733, 19.64], [4.592, 4.012, 19.69], [-1.862, 2.256, 19.648], [0.632, 5.733, 20.165], [0.608, 9.221, 20.174], [0.647, 2.272, 20.169], [3.12, 5.76, 20.709], [-3.355, 3.988, 20.662], [-3.344, 7.479, 20.71], [-0.819, 3.996, 21.187], [-0.872, 7.465, 21.245], [5.612, 5.764, 21.253], [-4.829, 5.727, 21.701], [1.702, 4.001, 21.785], [1.615, 7.494, 21.73], [-2.31, 5.695, 22.216], [4.166, 4.018, 22.281], [-2.34, 2.28, 22.209]]}, "structure_relaxed_in_r2scan": {"lattice_angstrom": [[6.478, 5.226, 0.0], [-6.478, 5.226, 0.0], [-3.491, 0.879, 39.174]], "species": ["Ni", "Ni", "Ni", "Ni", "Ni", "Ni", "Ta", "Ta", "Ta", "Ni", "Ni", "Ni", "Ni", "Ni", "Ni", "Ni", "Ni", "Ni", "Ta", "Ta", "Ta", "Zn", "Zn", "Zn", "Zn", "O", "O", "O", "O", "O", "O", "O", "Zn", "O", "Zn", "Zn", "Zn", "Zn", "Zn", "Zn", "O", "Zn", "O", "O", "O", "O", "O", "O", "O", "Zn", "Zn", "Zn", "Zn", "O", "O", "O", "O", "Zn", "Zn", "Zn", "Zn", "Zn", "O", "Zn", "O", "Zn", "O", "Zn", "O", "Zn", "O", "Zn", "O", "Zn", "O", "Zn", "O", "Zn", "O", "Zn", "O", "Zn", "O", "Zn", "O", "Zn", "O", "Zn", "O", "Zn", "O", "Zn", "O", "Zn", "O", "Zn", "O", "Zn", "O", "Zn", "O", "Zn", "O", "Zn", "O", "Zn", "O", "Zn", "O", "Zn", "O", "Zn", "O", "Zn", "O", "Zn", "O", "Zn", "O", "Zn", "O", "Zn", "O", "Zn", "O", "Zn", "Zn", "Zn", "Zn", "O", "O", "O", "O", "O", "Zn", "Zn", "Zn", "Zn", "O", "O", "O", "Zn", "O", "O", "O", "O", "Zn", "Zn", "Zn", "Zn", "Zn", "Zn", "O", "O", "Zn", "O", "O", "Ta", "O", "O", "O", "O", "Zn", "Ni", "Zn", "Zn", "Ta", "Ta", "Zn", "Ni", "Ni", "Ni", "Ni", "Ni", "Ni", "Ni", "Ni", "Ni", "Ta", "Ta", "Ta", "Ni", "Ni", "Ni", "Ni", "Ni", "Ni", "Ni", "Ni", "Ni", "Ta", "Ta", "Ta", "Ni", "Ni", "Ni", "Ni", "Ni", "Ni", "Ni", "Ni", "Ni", "Ta", "Ta", "Ta", "Ni", "Ni", "Ni", "Ni", "Ni", "Ni", "Ni", "Ni", "Ni", "Ta", "Ta", "Ta", "Ni", "Ni", "Ni"], "cartesian_positions_angstrom": [[-2.726, 6.595, -16.391], [-2.842, 3.158, -16.368], [3.742, 4.844, -16.368], [-0.369, 3.131, -15.937], [-0.243, 6.539, -15.819], [-0.292, 10.166, -15.814], [2.263, 3.056, -15.404], [2.208, 6.502, -15.337], [-4.311, 5.019, -15.254], [-1.744, 4.898, -14.847], [4.689, 6.67, -14.816], [-1.576, 8.288, -14.742], [0.75, 8.384, -14.413], [0.67, 4.547, -14.264], [0.54, 1.766, -14.182], [-3.232, 3.202, -13.956], [3.289, 4.627, -13.905], [-3.172, 6.733, -13.808], [6.01, 5.075, -13.208], [-0.172, 6.418, -13.12], [-1.215, 3.419, -12.757], [3.014, 6.573, -12.589], [1.707, 3.008, -12.52], [-2.181, 8.227, -12.176], [1.739, 8.759, -12.166], [4.394, 5.237, -12.021], [-1.355, 5.301, -12.026], [1.157, 6.401, -11.725], [-5.84, 5.185, -11.701], [-1.532, 3.115, -10.684], [1.627, 3.255, -10.455], [-1.622, 8.342, -10.278], [1.547, 5.208, -10.208], [1.718, 8.535, -10.152], [-1.665, 5.171, -10.114], [4.875, 5.108, -10.094], [-4.962, 5.252, -9.965], [0.013, 2.628, -9.466], [-3.141, 2.556, -9.438], [0.066, 7.763, -9.405], [3.204, 5.822, -9.327], [3.186, 2.617, -9.368], [-3.266, 5.858, -9.299], [-0.059, 5.788, -9.231], [-0.124, 0.697, -9.158], [0.002, 3.223, -7.561], [-3.176, 3.212, -7.552], [0.006, 8.438, -7.509], [3.222, 3.231, -7.504], [3.219, 5.213, -7.438], [-3.236, 5.183, -7.411], [-0.006, 5.193, -7.372], [-0.031, 10.404, -7.344], [-4.855, 5.84, -6.522], [1.619, 5.861, -6.516], [-1.638, 5.851, -6.509], [4.82, 5.842, -6.494], [1.651, 7.839, -6.583], [-1.62, 7.828, -6.562], [1.602, 2.596, -6.56], [-1.59, 2.588, -6.555], [1.622, 5.225, -4.649], [1.616, 3.242, -4.696], [-1.62, 5.22, -4.642], [-1.615, 3.241, -4.693], [4.852, 5.212, -4.632], [-1.62, 8.462, -4.689], [-4.856, 5.218, -4.643], [1.625, 8.465, -4.703], [0.0, 2.62, -3.74], [0.0, 0.64, -3.74], [-3.239, 2.62, -3.74], [3.239, 5.866, -3.74], [3.239, 2.62, -3.74], [-3.239, 5.866, -3.74], [0.0, 7.846, -3.74], [0.0, 5.866, -3.74], [3.239, 5.233, -1.87], [3.239, 3.253, -1.87], [0.0, 5.233, -1.87], [0.0, 3.253, -1.87], [0.0, 0.008, -1.87], [0.0, 8.479, -1.87], [-3.239, 5.233, -1.87], [-3.239, 3.253, -1.87], [1.619, 2.62, -0.935], [-4.858, 5.866, -0.935], [-1.619, 2.62, -0.935], [4.858, 5.866, -0.935], [-1.619, 7.846, -0.935], [-1.619, 5.866, -0.935], [1.619, 7.846, -0.935], [1.619, 5.866, -0.935], [4.858, 5.233, 0.935], [-1.619, 8.479, 0.935], [1.619, 5.233, 0.935], [1.619, 3.253, 0.935], [-4.858, 5.233, 0.935], [1.619, 8.479, 0.935], [-1.619, 5.233, 0.935], [-1.619, 3.253, 0.935], [3.239, 2.62, 1.87], [-3.239, 5.866, 1.87], [0.0, 2.62, 1.87], [0.0, 0.64, 1.87], [0.0, 7.846, 1.87], [0.0, 5.866, 1.87], [-3.239, 2.62, 1.87], [3.239, 5.866, 1.87], [0.0, 0.008, 3.74], [0.0, 8.479, 3.74], [3.239, 5.233, 3.74], [3.239, 3.253, 3.74], [-3.239, 5.233, 3.74], [-3.239, 3.253, 3.74], [0.0, 5.233, 3.74], [0.0, 3.253, 3.74], [-1.622, 7.844, 4.646], [-1.609, 5.865, 4.661], [1.62, 2.627, 4.664], [-4.87, 5.871, 4.662], [1.619, 7.822, 4.639], [1.618, 5.843, 4.722], [-1.616, 2.604, 4.647], [4.86, 5.851, 4.709], [-1.557, 5.21, 6.501], [-4.936, 5.207, 6.5], [4.893, 5.214, 6.58], [1.6, 5.221, 6.607], [-1.602, 8.466, 6.515], [1.604, 3.247, 6.542], [1.631, 8.452, 6.516], [-1.607, 3.232, 6.526], [-3.25, 5.908, 7.279], [3.251, 7.746, 7.378], [0.008, 7.791, 7.406], [3.247, 2.663, 7.428], [-0.001, 2.586, 7.459], [3.26, 5.787, 7.549], [0.012, 0.607, 7.602], [-0.026, 5.81, 7.61], [-3.254, 5.09, 8.958], [-0.006, 8.49, 9.229], [-3.213, 3.157, 9.254], [3.282, 3.235, 9.34], [0.018, 3.176, 9.339], [3.298, 5.222, 9.455], [-0.006, 10.428, 9.525], [-0.054, 5.158, 9.537], [-1.584, 7.721, 10.152], [1.565, 7.797, 10.138], [1.665, 2.543, 10.206], [-1.926, 5.752, 10.266], [-4.652, 5.71, 10.335], [-1.609, 2.521, 10.234], [1.641, 5.861, 10.341], [4.882, 5.821, 10.563], [-3.301, 4.979, 11.752], [-0.457, 7.642, 11.762], [-1.72, 3.752, 11.81], [1.098, 3.666, 11.905], [2.015, 8.657, 11.907], [2.044, 5.489, 12.279], [2.024, 2.163, 12.59], [4.657, 5.644, 12.704], [-2.086, 7.549, 12.927], [-0.336, 3.888, 13.181], [0.667, 7.783, 13.308], [-5.805, 5.669, 13.602], [3.112, 7.382, 13.886], [3.015, 4.041, 14.013], [-3.413, 5.726, 13.999], [-0.928, 9.27, 14.483], [-0.938, 5.847, 14.456], [-0.884, 2.052, 14.468], [1.43, 5.762, 14.774], [1.529, 2.275, 15.07], [-4.879, 4.021, 15.06], [-2.4, 3.96, 15.496], [3.984, 5.734, 15.507], [-2.43, 7.537, 15.59], [0.058, 4.01, 15.932], [0.082, 7.516, 15.98], [0.086, 0.49, 16.101], [2.528, 7.469, 16.494], [2.505, 4.028, 16.52], [-3.905, 5.751, 16.557], [-1.428, 9.245, 17.122], [-1.417, 2.242, 17.074], [-1.418, 5.744, 17.072], [1.069, 5.753, 17.545], [1.094, 9.219, 17.617], [1.079, 2.264, 17.584], [3.578, 5.748, 18.094], [-2.879, 3.99, 18.074], [-2.896, 7.5, 18.126], [-0.388, 0.518, 18.646], [-0.387, 4.008, 18.6], [-0.401, 7.482, 18.626], [2.105, 4.017, 19.164], [2.102, 7.476, 19.149], [-4.364, 5.746, 19.153], [-1.862, 5.735, 19.661], [4.609, 4.016, 19.695], [-1.854, 2.257, 19.657], [0.645, 5.74, 20.171], [0.626, 9.227, 20.185], [0.657, 2.267, 20.181], [3.134, 5.755, 20.722], [-3.33, 3.99, 20.685], [-3.325, 7.487, 20.727], [-0.808, 3.991, 21.214], [-0.849, 7.479, 21.259], [5.627, 5.762, 21.268], [-4.807, 5.726, 21.721], [1.71, 4.001, 21.788], [1.639, 7.507, 21.742], [-2.287, 5.701, 22.232], [4.178, 4.024, 22.297], [-2.319, 2.276, 22.227]]}}], "notes_on_the_results": {"notes": ["in cell 2 one or more of the contact's atoms have at least four O neighbours, as in their oxide, which the mixed layer's thickness can miss; the barrier is that of this reacted interface", "at electron barriers under 0.37 eV the Fermi level is inside r²SCAN's own conduction band, whose electrons may hold the barrier up", "in 1 of its 2 cells the two crystals have mixed, so the interface isn't abrupt: the barrier there is that of the mixed layer found, and not of the contact's own crystal and face, and the interface energy includes the heat of that reaction, as far as this thin cell and short search let it go", "the search could add or remove atoms at the chemical potentials given, as if from a reservoir, and the interface energy includes what that gained; had the two crystals been their only source, with pure elements left over, the same cells would give 1.38 J/m², or less if those elements reacted in turn"]}, "run_times": ["structure search with the learned potential PET-MAD, 4 runs (165 to 228 atoms): 637 to 1,047 s each on 16 vCPUs (AMD EPYC, Intel Xeon).", "r²SCAN relaxation in our DFT code, 2 runs (220 to 228 atoms): 426 to 1,126 s each on 16 vCPUs (AMD EPYC).", "r²SCAN single point in our DFT code (228 atoms): 664 s on 60 vCPUs (AMD EPYC).", "r²SCAN single point in our DFT code (220 atoms): 465 s on 60 vCPUs (AMD EPYC)."]}